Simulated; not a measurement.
{"formula": "Cs3Pb2CuF9", "space_group": "C2/m", "property": "electric field gradients and quadrupole couplings", "method": {"name": "r²SCAN+U (U = 3 eV on Cu)", "program": "dft", "known_error": "In our tests on 74 crystals, none a known magnet or with a U, 83 quadrupole couplings lay typically 10% from the measured ones, but small ones can be far off, and in four salts with nearly degenerate d orbitals Fe's Mössbauer splittings were mostly 1.6 to 3 times too large."}, "notes": ["The gradients are for atoms at rest. Vzz is the tensor's principal value of largest size. A coupling is the size of eQVzz/h, for the isotope's tabulated quadrupole moment Q (Stone, IAEA, INDC(NDS)-0833, 2021). A site's number counts its element's sites in the structure's order.", "Spin–orbit coupling is left out, which can move the gradients at and beside Pb. In our tests it moved some heavy elements' by next to nothing, and Bi's in Bi₂Se₃ by over half.", "We haven't compared a gradient at Pb with measurement, so the known error doesn't cover it.", "The gradients are those of the magnetic state, whose order, uneven filling of the orbitals or slight distortion can give a site a gradient or an asymmetry that the structure's symmetry forbids. Where it makes a site's atoms differ, the largest is given. An NQR line leaves out the hyperfine field of that order, which would split it.", "The remaining notes are on the crystal's structure and ground state.", "In our tests on five chlorides and bromides, the gap in r²SCAN with a U was up to 1.5 eV too narrow. We have tested no fluoride, whose gap may be several eV too narrow.", "r²SCAN+U can choose the wrong magnetic order, or give one to a crystal that really has none.", "Where Cu is beyond divalent, the gap and the moments can be false: r²SCAN with a U gave both to LaCuO₃, whose films are paramagnetic metals (Wang et al., arXiv:2504.07369, 2025).", "With a U, an order of the d orbitals can distort a crystal far more than it really does."], "caution": "The crystal's structure or ground state is in some doubt; see the notes after the results.", "values": {"sites": {"Cs1": {"Vzz_1e21_V_per_m2": -4.73, "asymmetry": 0.01, "isotope": "133Cs", "quadrupole_coupling_size_MHz": 0.392, "highest_NQR_line_MHz": 0.084}, "Cs2": {"Vzz_1e21_V_per_m2": 2.36, "asymmetry": 0.77, "isotope": "133Cs", "quadrupole_coupling_size_MHz": 0.196, "highest_NQR_line_MHz": 0.039}, "Pb": {"Vzz_1e21_V_per_m2": -9.77, "asymmetry": 0.46}, "Cu": {"Vzz_1e21_V_per_m2": -22.1, "asymmetry": 0.01, "Vzz_axis": "at 90° to its shortest bond (to F)", "isotope": "63Cu", "quadrupole_coupling_size_MHz": 118, "highest_NQR_line_MHz": 58.8}, "F1": {"Vzz_1e21_V_per_m2": 3.69, "asymmetry": 0.03}, "F2": {"Vzz_1e21_V_per_m2": 5.93, "asymmetry": 0.04}, "F3": {"Vzz_1e21_V_per_m2": 4.54, "asymmetry": 0.04}, "F4": {"Vzz_1e21_V_per_m2": 9.12, "asymmetry": 0.09}}}, "structure": {"cell": {"a": 11.435, "b": 6.433, "c": 8.019, "beta": 93.18}, "sites": [["Cs", "2a", 0, 0, 0], ["Cs", "4i", 0.3309, 0, 0.6608], ["Pb", "4i", 0.3371, 0, 0.1854], ["Cu", "2c", 0, 0, 0.5], ["F", "2b", 0, 0.5, 0], ["F", "4e", 0.25, 0.25, 0], ["F", "4i", 0.1631, 0, 0.3284], ["F", "8j", 0.0752, 0.2118, 0.6388]], "relaxed_in": "r²SCAN+U (U = 3 eV on Cu)", "starting_structure": "a calculated one from the Alexandria database"}, "ground_state": {"method": "r²SCAN+U", "program": "dft", "energy_above_hull_meV_per_atom": 14, "magnetic_order": "antiferromagnetic"}, "notes_on_the_results": {"notes": ["By Löwdin's projections, Cu's d orbitals hold 9.17 electrons, and dxy + dx²−y² − (dxz + dyz)/2 − dz² is −0.76, with z along the axis of Vzz. These counts move charge from anions to cations, so they compare only between sites with like neighbours, and to about 0.03 electron. A positive imbalance makes Vzz more positive, but uneven p orbitals, which aren't counted, often outweigh it.", "The remaining notes are on the crystal's structure and ground state.", "The crystal's relaxation began in space group P-3m1 with 15 atoms in the primitive cell, and didn't keep that symmetry.", "The electrons with a U may settle in several states, and this is the lowest that a search found in this cell."]}, "run_times": {"this_property": ["r²SCAN+U single point with electric field gradients (30 atoms, 72 k-points, spin-polarised): 61 s on 16 vCPUs (AMD EPYC).", "r²SCAN+U single point (30 atoms, 72 k-points, spin-polarised): 78 s on 16 vCPUs (AMD EPYC).", "Together these used 37 vCPU-minutes."]}}